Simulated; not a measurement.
{"formula": "Rb3AgCd2F9", "space_group": "P-3m1", "property": "electric field gradients and quadrupole couplings", "method": {"name": "r²SCAN", "program": "dft", "known_error": "In our tests on 74 crystals, none a known magnet or with a U, 83 quadrupole couplings lay typically 10% from the measured ones, but small ones can be far off, and in four salts with nearly degenerate d orbitals Fe's Mössbauer splittings were mostly 1.6 to 3 times too large."}, "notes": ["The gradients are for atoms at rest. Vzz is the tensor's principal value of largest size. A coupling is the size of eQVzz/h, for the isotope's tabulated quadrupole moment Q (Stone, IAEA, INDC(NDS)-0833, 2021). A site's number counts its element's sites in the structure's order.", "The gradients are those of the magnetic state, whose order, uneven filling of the orbitals or slight distortion can give a site a gradient or an asymmetry that the structure's symmetry forbids. Where it makes a site's atoms differ, the largest is given. An NQR line leaves out the hyperfine field of that order, which would split it.", "The remaining notes are on the crystal's structure and ground state.", "Without a U, r²SCAN can turn an insulating oxide or halide with moments into a metal.", "r²SCAN can give a metal moments that are too large, or that the real one lacks, and can choose the wrong order."], "caution": "Some of these results are doubtful; see the notes after them.", "structure": {"cell": {"a": 6.222, "c": 7.631}, "sites": [["Rb", "1a", 0, 0, 0], ["Rb", "2d", "1/3", "2/3", 0.3388], ["Ag", "1b", 0, 0, 0.5], ["Cd", "2d", "1/3", "2/3", 0.8337], ["F", "3e", 0.5, 0, 0], ["F", "6i", 0.1676, 0.8324, 0.6663]], "relaxed_in": "r²SCAN", "starting_structure": "a calculated one from the Alexandria database"}, "values": {"sites": {"Rb1": {"Vzz_1e21_V_per_m2": -0.21, "asymmetry": 0.0, "Vzz_axis": "along c", "isotope": "87Rb", "quadrupole_coupling_size_MHz": 0.691, "highest_NQR_line_MHz": 0.346}, "Rb2": {"Vzz_1e21_V_per_m2": 0.13, "asymmetry": 0.0, "Vzz_axis": "along c", "isotope": "87Rb", "quadrupole_coupling_size_MHz": 0.417, "highest_NQR_line_MHz": 0.209}, "Ag": {"Vzz_1e21_V_per_m2": 0.16, "asymmetry": 0.0}, "Cd": {"Vzz_1e21_V_per_m2": -0.42, "asymmetry": 0.0}, "F1": {"Vzz_1e21_V_per_m2": 8.32, "asymmetry": 0.01}, "F2": {"Vzz_1e21_V_per_m2": 10.9, "asymmetry": 0.0}}}, "ground_state": {"method": "r²SCAN", "program": "dft", "energy_above_hull_meV_per_atom": 27, "magnetic_order": "ferromagnetic", "kind_of_order_is_decided_in_this_method": false}, "notes_on_the_results": {"notes": ["At Ag, Cd, F1 and F2, a coarser mesh of k-points may change the gradient by up to a quarter, or by 0.04 × 10²¹ V/m² where it is small.", "The remaining notes are on the crystal's structure and ground state.", "The magnetic order is undecided, since the lowest states are too close to rank with confidence.", "The Ag ions lie on a symmetry axis and, by a rough count from the net moment, may have their d level partly filled. Uniform strains that split it led to no clearly lower state, but no run started from a Jahn–Teller distortion that alternates from ion to ion. So r²SCAN could have missed a gap that needs such a distortion, or an order of the orbitals or charges.", "The ground state's Fermi level lies about 0.2 eV below a gap of about 2.8 eV, with 1 hole between them for every 15 atoms."]}, "run_times": {"this_property": ["r²SCAN single point with electric field gradients, 2 runs (15 atoms, spin-polarised): 36 s (448 k-points) and 50 s (900 k-points) on 16 vCPUs (Intel Xeon)."]}}